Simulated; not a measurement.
{"formula": "BaCuO2", "space_group": "R-3m", "property": "relaxed structure and formation energy", "method": {"name": "r²SCAN", "program": "dft", "known_error": "On oxides and halides in our tests, it missed measured formation enthalpies by 0.07 eV per atom and volumes by 1% on average. Its competing phases and elements may have used any of our builds. Put on one zero, their energies agreed within 0.13 meV per atom in nine of ten, but about one magnetic run in fifty ended in another state."}, "notes": ["A learned potential took the relaxation's first steps, and DFT finished it. No distortion of lower symmetry was looked for, except any that an order of spins or orbitals brings, so the crystal may be unstable against one.", "The hull is built from a list of measured and predicted phases of these elements, in the same method. Most of those were relaxed by a learned potential and then loosely by DFT, which in a few left the potential's cell as it was.", "In our tests the cohesive energies of 22 transition metals missed by 0.4 eV per atom on average, and a compound carries its elements' errors in proportion.", "The states at the Fermi level are averaged over about 0.1 eV.", "The formation energy is relative to bcc Ba, fcc Cu and O₂ molecules.", "Without a U, r²SCAN can turn an insulating oxide or halide with moments into a metal.", "r²SCAN can give a metal moments that are too large, or that the real one lacks, and can choose the wrong order."], "caution": "Some of these results are doubtful; see the notes after them.", "structure": {"cell": {"a": 4.17, "c": 17.509}, "sites": [["Ba", "3a", 0, 0, 0], ["Cu", "3b", 0, 0, 0.5], ["O", "6c", 0, 0, 0.4018]], "relaxed_in": "r²SCAN", "before_relaxation": {"source": "a calculated one from the Alexandria database", "space_group": "R-3m", "cell": {"a": 4.213, "c": 17.693}, "sites": [["Ba", "3a", 0, 0, 0], ["Cu", "3b", 0, 0, 0.5], ["O", "6c", 0, 0, 0.4014]]}}, "values": {"formation_energy_eV_per_atom": -1.682, "energy_above_hull_meV_per_atom": 182, "cohesive_energy_eV_per_atom": 4.59, "band_gap_eV": 0.0, "states_at_fermi_level_per_eV_per_atom": 0.44, "unenhanced_sommerfeld_coefficient_mJ_per_K2_per_mol_of_atoms": 1.04, "density_g_per_cm3": 4.4, "volume_Å3_per_atom": 21.97, "magnetic_order": "ferromagnetic", "kind_of_order_is_decided_in_this_method": false, "net_moment_μB_per_formula_unit": 1.0, "dimensions_of_bonding": 3, "is_polar": false, "nearest_neighbours_Å": {"Cu–O": 1.72, "Ba–O": 2.69}, "neighbours": {"Ba": "6 O at 2.69 Å [BaO₆ octahedron, angles 78 to 102°]", "Cu": "2 O at 1.72 Å (180° apart)", "O": "1 Cu at 1.72 Å and 3 Ba at 2.69 Å"}, "shortest_distances_of_other_pairs_Å": {"Ba–Cu": 3.78}, "lowest_mixture_of_other_formulas": [{"formula": "Ba2CuO3", "space_group": "Immm", "share_of_atoms": 0.5, "formation_energy_eV_per_atom": -2.188, "structure_is_from": "the Materials Project"}, {"formula": "BaCu2O3", "space_group": "Pmmn", "share_of_atoms": 0.5, "formation_energy_eV_per_atom": -1.489, "structure_is_by_analogy": true}], "energy_above_that_mixture_meV_per_atom": 157}, "notes_on_the_results": {"notes": ["Through its 6 O, Ba shares edges with 6 Ba. That count leaves out Cu.", "The crystal lies 182 meV per atom above another structure of this formula, one from the Materials Project in space group Cmcm. That structure has a formation energy of −1.864 eV per atom and 16.5 Å³ per atom, and is listed with 8 atoms in its primitive cell. On its own mesh of k-points, that structure's gap is 1.0 eV in r²SCAN (a full calculation may find another magnetic order, and a gap that differs by about 1 eV).", "The magnetic order is undecided, since the lowest states are too close to rank with confidence.", "A distortion to a lower symmetry strains the crystal by up to 1.8% and shifts atoms by up to 0.03 Å, which is averaged out in the structure that is given."]}, "run_times": {"relaxation_and_ground_state": ["The learned potential PET-MAD, first guess at the structure, which DFT may not use (4 atoms): 11 s on 4 vCPUs (AMD EPYC).", "r²SCAN single point, 22 runs: from 6 s (4 atoms, 108 k-points, spin-polarised) to 25 s (8 atoms, 160 k-points, spin-polarised, light settings) on 4 vCPUs (AMD EPYC), summing to 5.1 min.", "r²SCAN single point, 13 runs (spin-polarised): from 10 s (8 atoms, 128 k-points, light settings) to 94 s (16 atoms, 800 k-points) on 16 vCPUs, summing to 5.6 min.", "r²SCAN relaxation (4 atoms, 500 k-points, spin-polarised, 5 steps): 12 s on 4 vCPUs (AMD EPYC).", "r²SCAN relaxation, 9 runs (spin-polarised): from 8 s (8 atoms, 120 k-points, 5 steps) to 65 s (8 atoms, 504 k-points, 6 steps) on 16 vCPUs (AMD EPYC), summing to 4.1 min.", "r²SCAN single point with band energies, 3 runs (4 atoms, 2,560 k-points, spin-polarised): from 25 s (bands at 15 k-points) to 31 s (bands at 28 k-points) on 16 vCPUs (AMD EPYC), summing to 86 s.", "Together these used 3.3 vCPU-hours."]}}